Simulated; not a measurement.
{"formula": "Hf2MnFeIr2Al2", "space_group": "P-4m2", "property": "magnetic ground state among collinear orders", "method": {"name": "r²SCAN", "program": "dft", "known_error": "On metals of V to Ni other than oxides and halides in our tests, it told rightly whether a magnet has a net moment or is an antiferromagnet in 82 of 96, made strong magnets' net moments 14% too large on average, and gave moments to 13 of 22 that have no magnetic order. Its competing phases and elements may have used any of our builds. Put on one zero, their energies agreed within 0.13 meV per atom in nine of ten, but about one magnetic run in fifty ended in another state."}, "notes": ["The moments are spins alone, and a site's is that within a sphere whose radius is about 0.4 of its atom's shortest bond.", "A label such as Ir1 counts that element's sites, in the structure's order.", "The values with spin–orbit coupling rest on a further run, with no atom moved and the spins started along c. All the others leave it out.", "The polarisation is averaged over about 0.1 eV.", "Moments that are too large can reverse the polarisation's sign, as they do in iron.", "r²SCAN puts the magnetic metals Cr, Fe and Co too low in energy beside many of their compounds, so one that has been made can seem unstable, most of all where that element is among its competing phases.", "In our tests r²SCAN made most magnetic metals' net moments too large, a few by over half. A weak moment can be several times too large, and even a large one may not be real."], "caution": "Some of these results are doubtful; see the notes after them.", "values": {"magnetic_order": "ferrimagnetic", "kind_of_order_is_decided_in_this_method": false, "net_moment_μB_per_formula_unit": 2.18, "magnetisation_T": 0.21, "site_moments_μB": {"Hf": 0.05, "Mn": 3.7, "Fe": -1.96, "Ir1": 0.13}, "spin_polarisation_at_fermi_level_percent": 11, "with_spin_orbit": {"sizes_of_spin_moments_μB": {"Mn": 3.7, "Fe": 2.04}, "net_spin_moment_μB_per_formula_unit": 2.08}, "without_it_on_the_same_k_points": {"sizes_of_spin_moments_μB": {"Mn": 3.71, "Fe": 1.96}, "net_spin_moment_μB_per_formula_unit": 2.21}, "list_of_orders": [{"order": "the ground state's order (spins opposed in none of the Mn–Mn pairs at 4.40 Å and all of the Fe–Mn pairs at 4.44 Å)", "energy_meV_per_magnetic_atom": -63}, {"order": "spins opposed in all of the Mn–Mn pairs at 4.40 Å, half of the Fe–Mn pairs at 4.44 Å and none of the Fe–Fe pairs at 6.34 Å", "energy_meV_per_magnetic_atom": -60}, {"order": "spins opposed in all of the Mn–Mn pairs at 4.40 Å, half of the Fe–Mn pairs at 4.44 Å and all of the Fe–Fe pairs at 6.34 Å", "energy_meV_per_magnetic_atom": -50}, {"order": "parallel spins (1.2 μB on Fe)", "energy_meV_per_magnetic_atom": 0}]}, "structure": {"cell": {"a": 4.393, "c": 6.364}, "sites": [["Hf", "2g", 0, 0.5, 0.2596], ["Mn", "1a", 0, 0, 0], ["Fe", "1c", 0.5, 0.5, 0.5], ["Ir", "1b", 0.5, 0.5, 0], ["Ir", "1d", 0, 0, 0.5], ["Al", "2g", 0, 0.5, 0.7404]], "relaxed_in": "r²SCAN", "starting_structure": "a calculated one from the Open Quantum Materials Database"}, "ground_state": {"method": "r²SCAN", "program": "dft", "energy_above_hull_meV_per_atom": 60}, "notes_on_the_results": {"notes": ["By their coarse meshes of k-points, the list's energies can be several meV off.", "The magnetic order is undecided, since the lowest states are too close to rank with confidence. One of them has opposed spins and no net moment, and the values are for another. Spins are parallel out to 4.39 Å, and opposed in all of the Fe–Mn pairs at 4.45 Å and in none of the Fe–Fe pairs at 6.21 Å.", "This is the lowest state found from 18 collinear starts. The list's distances and energies, per Mn or Fe atom, are from rougher runs with fewer k-points, on the structure relaxed from parallel spins. With the two compared states relaxed and with the full k-points, this state lies 61 meV per Mn or Fe atom below parallel spins. The list leaves out further states, from −35 up."]}}